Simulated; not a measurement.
{"formula": "LiTl2USe4", "space_group": "P2/m", "property": "Bader charges", "method": {"name": "r²SCAN+rVV10, with Bader's analysis of the density", "program": "our DFT code", "known_error": "In our tests on over 100 crystals, our DFT code's and VASP's mean charges of an element differed by 0.01 e in the median, and by about 0.3 e at most, in perchlorates, where our DFT code's match a calculation with all the electrons."}, "notes": ["A Bader charge is not an oxidation state: in a salt it's usually smaller, and in an alloy it also counts how the atoms share the space.", "Our own script averages the atoms' charges, and gives any maximum of the density on a bond between two like atoms of a non-metal or metalloid to those atoms.", "The values leave out spin–orbit coupling.", "The remaining notes are on the crystal's structure and ground state.", "A partly filled 5f shell has several states in r²SCAN, and a calculation can end in one that is up to 0.1 eV per atom above the lowest, with another gap and another ranking of the magnetic orders.", "The ground state's moments on uranium are the spins alone, without the orbital moments that spin–orbit coupling brings. The real moments on uranium, and their order, may be quite different, or they may vanish.", "r²SCAN puts the filled 5f levels of uranium too high and the empty ones too low, so the real gap may be much wider than r²SCAN's.", "With spin–orbit coupling a gap in r²SCAN+rVV10 is usually too narrow, so it needn't be nearer the real one than the gap without.", "r²SCAN+rVV10 can choose the wrong magnetic order, or give one to a crystal that really has none."], "values": {"mean_charges_e": {"Li": 0.9, "Tl": 0.55, "U": 1.97, "Se": -1.0}, "mean_basin_volumes_Å3": {"Li": 4.0, "Tl": 29.8, "U": 19.9, "Se": 33.2}}, "structure": {"cell": {"a": 6.798, "b": 4.179, "c": 7.957, "beta": 106.91}, "sites": [["Li", "1a", 0, 0, 0], ["Tl", "1f", 0, 0.5, 0.5], ["Tl", "1g", 0.5, 0, 0.5], ["U", "1e", 0.5, 0.5, 0], ["Se", "2m", 0.2672, 0, 0.7998], ["Se", "2n", 0.2498, 0.5, 0.2028]], "relaxed_in": "r²SCAN+rVV10", "starting_structure": "a calculated one from the Alexandria database"}, "ground_state": {"method": "r²SCAN+rVV10", "program": "our DFT code", "energy_above_hull_meV_per_atom": 16, "magnetic_order": "antiferromagnetic"}, "run_times": {"this_property": ["Our DFT code, r²SCAN+rVV10 single point with Bader charges (16 atoms, 105 k-points, spin-polarised): 74 s on 16 vCPUs (Intel Xeon)."]}}